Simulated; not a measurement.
{"formula": "Rb2K3F5", "space_group": "C2/m", "property": "relaxed structure and formation energy", "method": {"name": "r²SCAN", "program": "dft", "known_error": "On oxides and halides in our tests, it missed measured formation enthalpies by 0.07 eV per atom and volumes by 1% on average. Its competing phases and elements may have used any of our builds. Put on one zero, their energies agreed within 0.13 meV per atom in nine of ten, but about one magnetic run in fifty ended in another state."}, "notes": ["A learned potential took the relaxation's first steps, and DFT finished it. No distortion of lower symmetry was looked for, except any that an order of spins or orbitals brings, so the crystal may be unstable against one.", "The hull is built from a list of measured and predicted phases of these elements, in the same method. Most of those were relaxed by a learned potential and then loosely by DFT, which in a few left the potential's cell as it was.", "A label such as K1 counts that element's sites, in the structure's order.", "The formation energy is relative to bcc Rb, bcc K and F₂ molecules.", "Our list of phases has no other structure of this formula, so none was compared.", "The gap of a halide in r²SCAN is typically 25 to 35% too narrow, by our tests."], "structure": {"cell": {"a": 13.678, "b": 3.78, "c": 9.846, "beta": 126.06}, "sites": [["Rb", "4i", 0.1755, 0, 0.7725], ["K", "2a", 0, 0, 0], ["K", "4i", 0.3871, 0, 0.6245], ["F", "2d", 0, 0.5, 0.5], ["F", "4i", 0.2028, 0, 0.3068], ["F", "4i", 0.4054, 0, 0.0865]], "relaxed_in": "r²SCAN", "before_relaxation": {"source": "a calculated one from the Alexandria database", "space_group": "C2/m", "cell": {"a": 13.874, "b": 3.888, "c": 9.969, "beta": 125.72}, "sites": [["Rb", "4i", 0.1779, 0, 0.7751], ["K", "2a", 0, 0, 0], ["K", "4i", 0.3866, 0, 0.6243], ["F", "2d", 0, 0.5, 0.5], ["F", "4i", 0.2013, 0, 0.3067], ["F", "4i", 0.4057, 0, 0.0882]]}}, "values": {"formation_energy_eV_per_atom": -2.864, "energy_above_hull_meV_per_atom": 41, "cohesive_energy_eV_per_atom": 3.71, "band_gap_eV": 6.25, "gap_is_direct": true, "least_direct_gap_eV": 6.25, "density_g_per_cm3": 3.09, "volume_Å3_per_atom": 20.57, "magnetic_order": "none", "dimensions_of_bonding": 3, "is_polar": false, "nearest_neighbours_Å": {"K–F": 2.47, "Rb–F": 2.83}, "neighbours": {"Rb": "7 F at 2.83 to 2.99 Å", "K1": "6 F (2 at 2.64 and 4 at 2.70 Å) [KF₆ octahedron]", "K2": "5 F at 2.47 to 2.62 Å", "F1": "2 K at 2.47 Å (180° apart) and 4 Rb at 2.99 Å", "F2": "4 K (2 at 2.55, 1 at 2.62 and 1 at 2.64 Å) and 2 Rb at 2.91 Å", "F3": "3 K (1 at 2.58 and 2 at 2.70 Å) and 3 Rb (1 at 2.83 and 2 at 2.92 Å)"}, "shortest_distances_of_other_pairs_Å": {"K–K": 3.58, "Rb–Rb": 3.78, "Rb–K": 3.81}, "lowest_mixture_of_other_formulas": [{"formula": "KF", "space_group": "Fm-3m", "share_of_atoms": 0.6, "formation_energy_eV_per_atom": -2.929, "structure_is_from": "the Materials Project"}, {"formula": "RbF", "space_group": "Fm-3m", "share_of_atoms": 0.4, "formation_energy_eV_per_atom": -2.87, "structure_is_from": "the Materials Project"}], "energy_above_that_mixture_meV_per_atom": 41}, "notes_on_the_results": {"notes": ["The relaxed crystal is itself among the listed phases, one from Alexandria.", "No moments survive from a start with parallel spins.", "The band gap is direct, at Γ."]}, "run_times": {"relaxation_and_ground_state": ["The learned potential PET-MAD, first guess at the structure, which DFT may not use (10 atoms): 12 s on 4 vCPUs (AMD EPYC).", "r²SCAN single point, 2 runs (10 atoms): 15 s (48 k-points, spin-polarised) and 26 s (200 k-points) on 4 vCPUs (Intel Xeon).", "r²SCAN relaxation (10 atoms, 48 k-points, 3 steps): 18 s on 4 vCPUs (Intel Xeon).", "r²SCAN single point with band energies (10 atoms, 48 k-points, bands at 105 k-points): 12 s on 16 vCPUs (Intel Xeon).", "r²SCAN single point with band energies (10 atoms, 48 k-points, bands at 5 k-points): 8 s on 4 vCPUs (Intel Xeon).", "Together these used 8.5 vCPU-minutes."]}}